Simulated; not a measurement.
{"formula": "La2SnS5", "space_group": "Pbam", "property": "Bader charges", "method": {"name": "r²SCAN, with Bader's analysis of the density", "program": "our DFT code", "known_error": "In our tests on over 100 crystals, our DFT code's and VASP's mean charges of an element differed by 0.01 e in the median, and by about 0.3 e at most, in perchlorates, where our DFT code's match a calculation with all the electrons."}, "notes": ["Sites are numbered by element in the order of the structure's list, and are given only where an element's atoms differ by 0.05 e or more.", "A Bader charge is not an oxidation state: in a salt it's usually smaller, and in an alloy it also counts how the atoms share the space.", "Our own script averages the atoms' charges, and gives any maximum of the density on a bond between two like atoms of a non-metal or metalloid to those atoms.", "The values leave out spin–orbit coupling.", "The remaining notes are on the crystal's structure and ground state.", "The ground state's two gaps alone don't show whether spin–orbit coupling has inverted the bands."], "caution": "The crystal's structure or ground state is in some doubt; see the notes after the results.", "values": {"mean_charges_e": {"La": 1.93, "Sn": 1.66, "S": -1.1}, "charges_of_unlike_sites_e": {"S1": -1.17, "S2": -1.01, "S3": -1.17}, "mean_basin_volumes_Å3": {"La": 20.1, "Sn": 15.2, "S": 25.3}}, "structure": {"cell": {"a": 7.979, "b": 11.352, "c": 4.024}, "sites": [["La", "4g", 0.0741, 0.3312, 0], ["Sn", "2b", 0, 0, 0.5], ["S", "2d", 0, 0.5, 0.5], ["S", "4g", 0.1866, 0.0697, 0], ["S", "4h", 0.1432, 0.7987, 0.5]], "relaxed_in": "r²SCAN", "starting_structure": "a calculated one from the Materials Project"}, "ground_state": {"method": "r²SCAN", "program": "our DFT code", "energy_above_hull_meV_per_atom": 0, "magnetic_order": "none"}, "notes_on_the_results": {"notes": ["The remaining notes are on the crystal's structure and ground state.", "In r²SCAN, a gap as narrow as this crystal's is often half the real one, or less."]}, "run_times": {"this_property": ["Our DFT code, r²SCAN single point with Bader charges (16 atoms, 120 k-points): 38 s on 4 vCPUs (AMD EPYC)."]}}